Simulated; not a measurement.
{"formula": "MgZrN2", "space_group": "I4_1/amd", "property": "point defect", "of": {"defect": "Ni on Zr's site"}, "method": {"name": "HSE06 supercell at one k-point, with the atoms held where r²SCAN left them after a search in PBEsol, and corrected for its size", "program": "VASP 6.6.1, with our DFT code for the band gap and the permittivities, and pydefect 0.10.1 for the correction", "known_error": "Twelve levels of V to Ni in five semiconductors, none an oxide or halide, lay 0.2 eV too near the valence band on average and up to 0.75."}, "notes": ["Charges from 0 to −4 were calculated, in a supercell of 80 atoms whose images lie 10.0 Å apart. There, at one mean-value k-point, away from Γ, VASP relaxed 25 defect structures with PBEsol, and then, with r²SCAN, the best at each charge that the defect held. A relaxation stops, often at its first step in the second functional, once it is predicted to gain under 4 meV more in the first or 8 meV in the second, and that gain is counted. One that runs out of steps may have up to 50 meV left. The size correction (after Kumagai and Oba) uses a static permittivity of 42 to 56 by axis.", "VASP then ran HSE06 on four of the defect's structures and on the perfect cell, with the atoms held. Those are the states that were stable in r²SCAN or might become so, with any other spin that lay lowest in PBEsol but that neither of the two could hold, and the hybrid hasn't tested any other charge. The valence-band top is the perfect cell's highest level, moved by r²SCAN's step from its k-point to the true top, and the gap of 1.6 eV is HSE06's by our DFT code.", "Only the nearest neighbours are listed, so longer bonds may be left out."], "caution": "Some of these results are doubtful; see the notes after them.", "values": {"host_band_gap_eV": 1.6, "stable_charges": [0, -1, -2], "further_charges_may_be_stable": true, "transition_levels": [{"charges": "0/-1", "above_valence_band_eV": 0.21, "below_conduction_band_eV": 1.38}, {"charges": "-1/-2", "above_valence_band_eV": 0.51, "below_conduction_band_eV": 1.09}]}, "structure": {"origin_choice": 2, "cell": {"a": 4.457, "c": 9.209}, "sites": [["Mg", "4a", 0, 0.75, 0.125], ["Zr", "4b", 0, 0.25, 0.375], ["N", "8e", 0, 0.25, 0.1347]], "relaxed_in": "r²SCAN", "starting_structure": "a calculated one from the Materials Project"}, "ground_state": {"method": "r²SCAN", "program": "our DFT code", "energy_above_hull_meV_per_atom": 0, "magnetic_order": "none"}, "notes_on_the_results": {"notes": ["As the Fermi level rises through the gap, the defect's charge goes from 0 to −1, then −2. (0/−1) lies 0.21 eV above the valence-band top and 1.38 eV below the conduction-band bottom. (−1/−2) lies 0.51 eV above the valence-band top and 1.09 eV below the conduction-band bottom. No positive state was found to be stable in the gap.", "Counting from the valence-band top, the study from r²SCAN's energies, in the same gap, has (0/−1) at 0.82 eV; (−1/−2) at 0.93 eV.", "At a charge of −2, with two unpaired electrons and 81% of the atoms' spin on one Ni, it has 6 N at 2.27 Å, where Zr had 6 N at 2.22 Å. At a charge of −1, with one unpaired electron and 78% of the atoms' spin on one Ni, it has 6 N at 2.07 to 2.26 Å, where Zr had 6 N at 2.22 Å. At a charge of 0, it has 6 N at 2.08 to 2.19 Å, where Zr had 6 N at 2.22 Å.", "In HSE06 some of the charge is in a band at a charge of −4, so that state is left out.", "Where Ni has a partly filled d or f shell, its levels are less sure, since its structures and spins come from semilocal functionals, and a hybrid too can misplace such a shell. No run was made at a positive charge, since the search stops where PBEsol shows no level of the defect's own for more holes, so such a state isn't ruled out.", "The remaining notes are on the crystal's structure and ground state.", "At its size, the gap in r²SCAN is typically 20 to 40% too narrow, by our tests, and can be under half the real one."]}, "run_times": {"this_property": ["Our DFT code, r²SCAN single point (8 atoms, 5×5×5 k-mesh): 2 s on 4 vCPUs (AMD EPYC 9R45).", "Our DFT code, HSE06 single point (8 atoms, 147 k-points): 9.7 min on 16 vCPUs (Intel Xeon).", "Our DFT code, r²SCAN single point with band energies (8 atoms, 245 k-points, bands at 4 k-points): 4 s on 4 vCPUs (Intel Xeon 6975P-C).", "Our DFT code, r²SCAN DFPT Γ-point phonons, permittivity and Born charges with their ground state (8 atoms, 245 k-points, 980-point k-mesh for the density and further k-points of its own for the field's response): 32 s on 16 vCPUs (Intel Xeon).", "pydefect, finite-size charge corrections, 28 runs: 2 to 3 s each on 4 vCPUs, summing to 61 s.", "Its runs, timed or not, include those on the perfect crystal, and the semilocal search for the defect's structures."]}}